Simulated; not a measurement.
{"formula": "InSbSe", "space_group": "Cm", "property": "point defect", "of": {"defect": "Se vacancy", "site": ["Se", "2a", 0.8943, 0, 0.2162]}, "method": {"name": "r²SCAN+rVV10 supercell at one k-point, searched from several starting structures in PBEsol, corrected for its size, and set against HSE06's band edges", "program": "VASP 6.6.1, with our DFT code for the band edges and the permittivity, and pydefect 0.10.1 for the correction", "known_error": "Seven anion vacancies' levels were 0.6 eV from measured ones on average; formation energies were 0.5 eV off for Schottky and Frenkel pairs, nearly all in halides, and a like calculation of neutral oxygen vacancies was 0.8 eV off."}, "notes": ["Charges from +2 to −4 were calculated, in a supercell of 48 atoms whose images lie 10.6 Å apart. There, at one mean-value k-point, away from Γ, VASP relaxed 22 defect structures with PBEsol, and then, with r²SCAN+rVV10, the best at each charge that the defect held. A relaxation stops, often at its first step in the second functional, once it is predicted to gain under 4 meV more in the first or 8 meV in the second, and that gain is counted. One that runs out of steps may have up to 50 meV left. The size correction (after Kumagai and Oba) uses a static permittivity of 8.2 to 11.4 by axis. Of two sites it is on the one that is lowest at a charge of 0, by 0.16 eV in PBEsol. Its other charges were started only there, and on another site its levels may differ.", "The remaining notes are on the crystal's structure and ground state.", "The gap in r²SCAN+rVV10 is typically 20 to 30% too narrow, by our tests."], "caution": "Some of these results are doubtful; see the notes after them.", "values": {"host_band_gap_eV": 1.51, "stable_charges": [0, -1], "further_charges_may_be_stable": true, "transition_levels": [{"charges": "0/-1", "above_valence_band_eV": 1.38, "below_conduction_band_eV": 0.13}], "formation_energy_with_fermi_level_at_valence_band_top_eV": {"+2": 1.57, "+1": 1.45, "0": 1.36, "-1": 2.74, "-2": 4.57}, "formation_energy_with_fermi_level_in_mid_gap_eV": 1.36, "growth_for_these_energies": {"favours_the_defect": "most", "chemical_potentials_from_elements_at_0_K_eV": {"Se": -0.91}, "in_equilibrium_with": ["the phases into which the crystal would decompose, in its place", "elemental Sb", "solid InSe from the Materials Project", "solid InSb from the Materials Project"]}, "opposite_growth": {"chemical_potentials_from_elements_at_0_K_eV": {"Se": -0.73}, "in_equilibrium_with": ["the phases into which the crystal would decompose, in its place", "solid InSe from the Materials Project", "solid In₂Se₃ from the Materials Project"], "adds_to_formation_energy_eV": 0.18}, "unpaired_electrons": {"0": 0, "-1": 1}}, "structure": {"cell": {"a": 15.952, "b": 4.063, "c": 6.801, "beta": 114.14}, "sites": [["In", "2a", 0, 0, 0], ["In", "2a", 0.4903, 0, 0.4518], ["Sb", "2a", 0.1882, 0, 0.2714], ["Sb", "2a", 0.6816, 0, 0.5589], ["Se", "2a", 0.4206, 0, 0.7426], ["Se", "2a", 0.8943, 0, 0.2162]], "relaxed_in": "r²SCAN+rVV10", "starting_structure": "a calculated one from the Alexandria database"}, "ground_state": {"method": "r²SCAN+rVV10", "program": "our DFT code", "energy_above_hull_meV_per_atom": 29, "magnetic_order": "none"}, "notes_on_the_results": {"notes": ["Aligned by the mean electrostatic potential, HSE06's valence-band top lies 0.16 eV below r²SCAN+rVV10's, and its conduction-band bottom 0.15 eV above r²SCAN+rVV10's, whose gap is 1.20 eV with the supercell's settings. These values leave out spin–orbit coupling, which narrows the ground state's gap by 0.05 eV. Unless it is said below, a deep level stays put while those edges move, so its depth changes by that edge's shift.", "No positive state was found to be stable in the gap (though the crossing (+1/0) lies only 0.09 eV inside the valence band).", "At a charge of 0, its 3 nearest In (at first 2.65 Å away) move about 0.25 Å inwards. At a charge of −1, with one unpaired electron and 65% of the atoms' spin on two In and two Sb, its 3 nearest In (at first 2.65 Å away) move about 0.35 Å inwards.", "At a charge of +2 it or the atoms near it can rearrange, but the best such structure that was found misses being stable by 0.21 eV where it comes nearest: its 3 nearest In (at first 2.65 Å away) move about 0.5 Å outwards.", "These energies put the crystal 29 meV per atom above its competing phases of other formulas, which is within the functional's error, so it is taken as level with them, which narrows the chemical potentials' range or fixes them.", "A separate search, for the crystal's doping limits, found this defect lower, with a formation energy at the valence-band top of 2.59 eV at a charge of −1, though perhaps on another site. So a stable charge or a level may be missing or wrong here.", "At a charge of −2, where it isn't stable, the last carriers may be the band's own, which only so small a cell holds near the defect. The level (0/−1) lies inside r²SCAN's own conduction band, and would leave the gap if it moved with that edge to HSE06's."]}, "run_times": {"this_property": ["Our DFT code, r²SCAN single point, 2 runs (6 atoms): 10 s (48 k-points) and 21 s (192 k-points) on 4 vCPUs (AMD EPYC).", "Our DFT code, r²SCAN single point with band energies, 3 runs (6 atoms, 48 k-points): from 8 s (bands at 17 k-points) to 13 s (bands at 91 k-points) on 4 vCPUs (AMD EPYC), summing to 30 s.", "Our DFT code, HSE06 single point with band energies (6 atoms, 80 k-points, bands at 6 k-points): 2.9 min on 16 vCPUs (AMD EPYC).", "Our DFT code, r²SCAN single point with band energies (6 atoms, 135 k-points, bands at 4 k-points): 12 s on 4 vCPUs (AMD EPYC).", "Our DFT code, r²SCAN DFPT Γ-point phonons, permittivity and Born charges with their ground state (6 atoms, 80 k-points, 280-point k-mesh for the density and further k-points of its own for the field's response): 49 s on 16 vCPUs (AMD EPYC).", "pydefect, finite-size charge corrections, 23 runs: 2 to 4 s each on 4 vCPUs (AMD EPYC), summing to 51 s.", "Its runs, timed or not, include those on the perfect crystal, and any on an element, but not those behind its hull of competing phases."]}}